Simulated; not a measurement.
{"material": "amorphous Sn₅₅In₂₆Al₁₉ oxide", "family": "amorphous oxide semiconductors", "design": {"base": "Sn", "second": "Al", "second_percent": 19, "third": "In", "third_percent": 26, "fourth": null, "fourth_percent": 0}, "nominal_atomic_percent": {"Al": 6.85, "In": 9.37, "O": 63.96, "Sn": 19.82}, "method": "One cell of this glass, which learned potentials quenched from the melt and DFT then relaxed. One cell's values scatter about the glass's. Springs kept the hot anions from pairing. So fast a quench leaves more disorder than a real glass has, and the composition may really crystallise or unmix. VASP then calculated the cells in r²SCAN+rVV10 at one k-point, without spin. A cell counts as relaxed if no force is over 0.15 eV/Å. A learned potential proposes how the ions follow a strain or a field, and directions in which it slides are pinned. That can leave one cell's modulus a fifth too high. The moduli are Voigt's averages, an upper bound. Neighbours are counted within 1.32 times the cation's usual distance to its three nearest anions, and their means are over the cations. The mean bond length averages each kind of bond's median. The formation energy is from the elements' crystals and molecules, whose runs had their own cutoff and k-meshes, with no correction. The electrons' responses are plain r²SCAN's. The spectrum is of independent electrons on a finer mesh, with the empty bands raised by HSE06's shift. Tauc's line is fitted where α is 30,000 to 200,000 per cm, and no gap is given where it ends well below the cells' lowest transitions. The index is at 633 nm, from ε∞ in a finite field, with that spectrum's dispersion.", "check_against_measurements": {"summary": "Against measurements on dense films and bulk glasses of oxides and oxynitrides, this method's mean error, and its root-mean-square error in a change, were: density 1% low and 5% (45 cases); Young's modulus 18% low and 21% (29 cases); index 1% high and 3% (34 cases); dielectric constant κ 3% low and 37% (76 cases); Tauc gap 13% low and 23% (31 cases, and 1 with no value). Over amorphous materials of all sorts, they were 1% high and 2% for 50 bond lengths, and 1% high and 13% for 53 coordination numbers. No formation energy or thermal conductivity was compared.", "properties": {"density": {"bar": "met", "least_change_taken_as_resolved": "12%"}, "Young's modulus": {"bar": "missed, with an error in a change of 21% (23% among films), against a bar of 11% and 64% for predicting no change", "least_change_taken_as_resolved": "26%"}, "refractive index": {"bar": "missed, with an error in a change of 4.1% among films, against a bar of 3.5% and 19% for predicting no change", "least_change_taken_as_resolved": "7%"}, "dielectric constant κ": {"bar": "missed, with an error in a change of 37% (45% among films), against a bar of 15% and 90% for predicting no change", "least_change_taken_as_resolved": "57%"}, "mean bond length": {"bar": "missed, with an error in a change of 2.7% among films, against a bar of 2% and 22% for predicting no change", "least_change_taken_as_resolved": "4%"}, "mean coordination number": {"bar": "missed, with an error in a change of 13% (15% among films), against a bar of 10% and 69% for predicting no change", "least_change_taken_as_resolved": "17%"}}}, "atoms_in_the_cell": {"Al": 7, "In": 9, "O": 64, "Sn": 20}, "density_g_per_cm3": 6.087, "youngs_modulus_gpa": 136.076, "mean_coordination": 5.583, "mean_bond_length_angstrom": 2.05, "formation_energy_ev_per_atom": -2.011, "bulk_modulus_gpa": 127.453, "shear_modulus_gpa": 51.464, "failures": [], "structure_from_the_learned_potential": {"cubic_cell_side_angstrom": 10.834, "positions_angstrom": {"Al": [[6.453, 3.899, 5.472], [3.539, 2.622, 10.716], [7.305, 10.044, 8.868], [2.663, 10.209, 5.539], [2.478, 3.592, 2.605], [9.076, 6.521, 1.008], [5.371, 0.542, 0.954]], "In": [[3.111, 4.965, 5.45], [4.349, 4.116, 8.093], [7.216, 6.176, 8.88], [8.351, 1.648, 1.996], [1.691, 8.84, 10.168], [9.639, 9.493, 1.037], [5.563, 9.363, 5.384], [1.548, 1.858, 6.916], [7.879, 1.307, 6.108]], "O": [[2.855, 0.281, 7.194], [1.402, 6.4, 5.973], [6.312, 4.276, 9.051], [8.67, 5.616, 10.365], [4.242, 0.083, 4.869], [8.514, 9.62, 7.6], [0.707, 6.307, 3.3], [5.187, 2.313, 0.333], [2.99, 7.574, 1.342], [2.41, 2.514, 1.241], [9.636, 5.35, 5.191], [2.054, 9.913, 1.117], [7.68, 1.11, 8.267], [5.148, 6.9, 9.83], [3.552, 4.242, 10.038], [5.084, 9.531, 0.958], [4.943, 2.071, 8.351], [5.108, 8.576, 3.414], [7.191, 10.484, 5.082], [8.492, 10.506, 10.271], [7.898, 3.41, 6.367], [5.01, 4.435, 6.215], [9.65, 8.16, 5.661], [5.596, 6.418, 1.482], [6.348, 1.216, 2.31], [10.778, 4.874, 1.042], [1.101, 9.332, 6.037], [10.732, 2.791, 5.978], [3.818, 8.666, 6.227], [5.942, 0.244, 10.023], [10.79, 0.563, 7.852], [10.775, 1.007, 2.185], [10.575, 7.573, 0.682], [8.058, 7.956, 1.223], [6.321, 7.064, 7.074], [9.305, 3.098, 8.603], [5.715, 9.841, 7.759], [8.721, 5.931, 7.465], [2.006, 6.595, 10.138], [6.287, 2.279, 4.856], [0.966, 3.556, 3.52], [0.22, 4.914, 8.452], [2.483, 3.725, 7.045], [6.863, 5.392, 4.586], [8.286, 2.425, 0.014], [10.351, 8.843, 3.24], [0.553, 8.151, 8.478], [0.175, 10.417, 10.43], [2.871, 1.138, 9.987], [3.472, 6.232, 7.794], [3.956, 0.512, 2.168], [7.148, 8.313, 9.497], [2.332, 9.102, 3.97], [3.834, 6.141, 4.001], [9.606, 0.399, 5.099], [3.738, 3.201, 3.732], [8.392, 10.441, 2.377], [3.523, 9.137, 9.179], [1.707, 0.962, 4.952], [7.303, 7.926, 4.384], [9.231, 2.835, 3.471], [8.694, 5.695, 2.474], [0.143, 2.263, 10.39], [2.734, 5.053, 1.653]], "Sn": [[1.48, 6.393, 8.026], [10.391, 9.473, 7.241], [3.882, 5.959, 0.245], [6.277, 8.097, 0.421], [4.213, 0.193, 8.654], [5.651, 6.644, 3.528], [10.048, 4.11, 10.16], [8.732, 9.57, 4.161], [9.686, 4.197, 6.914], [1.307, 0.919, 0.69], [10.102, 4.703, 3.339], [9.59, 1.103, 9.384], [6.581, 2.346, 9.596], [0.055, 1.684, 4.131], [4.859, 1.546, 3.699], [3.523, 9.312, 2.382], [0.771, 7.902, 4.601], [8.099, 6.702, 5.739], [4.642, 7.935, 7.914], [1.255, 6.444, 1.376]]}}, "structure_relaxed_by_dft": {"cubic_cell_side_angstrom": 10.802, "positions_angstrom": {"Al": [[6.423, 3.844, 5.391], [3.501, 2.627, 10.628], [7.121, 10.099, 8.816], [2.675, 10.189, 5.461], [2.446, 3.541, 2.544], [9.07, 6.589, 1.002], [5.336, 0.542, 0.902]], "In": [[3.091, 4.889, 5.328], [4.347, 4.136, 8.019], [7.194, 6.241, 8.858], [8.325, 1.558, 1.801], [1.633, 8.719, 10.125], [9.708, 9.563, 1.264], [5.545, 9.282, 5.282], [1.566, 1.885, 6.836], [7.856, 1.338, 6.089]], "O": [[2.919, 0.33, 7.062], [1.42, 6.322, 5.927], [6.284, 4.341, 8.961], [8.653, 5.727, 10.313], [4.265, 0.045, 4.76], [8.875, 9.885, 8.301], [0.775, 6.212, 3.27], [5.138, 2.306, 0.308], [2.989, 7.524, 1.304], [2.351, 2.494, 1.168], [9.611, 5.334, 5.16], [2.03, 9.859, 1.049], [7.567, 1.108, 8.273], [5.146, 6.949, 9.779], [3.565, 4.246, 9.973], [5.04, 9.511, 0.891], [4.902, 2.099, 8.359], [5.134, 8.543, 3.302], [7.276, 10.262, 5.503], [8.499, 0.244, 0.032], [7.856, 3.407, 6.318], [4.972, 4.374, 6.119], [9.443, 8.224, 5.898], [5.631, 6.374, 1.428], [6.324, 1.165, 2.254], [10.696, 4.822, 1.032], [1.123, 9.274, 5.957], [10.684, 2.784, 5.916], [3.791, 8.64, 6.151], [5.928, 0.24, 9.977], [0.164, 0.557, 7.799], [10.788, 0.805, 2.176], [10.601, 7.604, 0.734], [8.075, 8.038, 1.226], [6.301, 7.102, 7.036], [9.224, 2.977, 8.559], [5.651, 9.809, 7.73], [8.657, 5.868, 7.443], [1.993, 6.498, 10.093], [6.273, 2.206, 4.806], [0.954, 3.502, 3.475], [0.151, 4.819, 8.458], [2.432, 3.782, 7.014], [6.845, 5.322, 4.515], [8.067, 2.944, 0.156], [10.316, 8.694, 3.383], [0.587, 8.015, 8.397], [0.13, 10.288, 10.334], [2.813, 1.15, 9.89], [3.472, 6.21, 7.776], [3.898, 0.524, 2.094], [7.155, 8.413, 9.489], [2.364, 9.063, 3.904], [3.851, 6.166, 3.981], [9.603, 0.397, 5.175], [3.723, 3.195, 3.679], [8.366, 10.399, 2.629], [3.437, 9.127, 9.101], [1.717, 0.958, 4.873], [7.278, 7.858, 4.348], [9.21, 2.769, 3.335], [8.684, 5.778, 2.485], [0.007, 2.181, 10.408], [2.767, 5.002, 1.622]], "Sn": [[1.472, 6.219, 7.992], [10.47, 9.426, 7.258], [3.899, 5.949, 0.212], [6.291, 8.107, 0.433], [4.159, 0.21, 8.595], [5.672, 6.607, 3.463], [9.772, 3.988, 10.215], [8.732, 9.496, 4.327], [9.653, 4.153, 6.917], [1.278, 0.883, 0.607], [10.045, 4.663, 3.291], [9.609, 0.901, 9.262], [6.576, 2.44, 9.58], [0.027, 1.642, 4.078], [4.84, 1.533, 3.614], [3.511, 9.282, 2.301], [0.907, 7.799, 4.562], [8.05, 6.626, 5.715], [4.575, 7.928, 7.858], [1.257, 6.345, 1.33]]}}, "run_times": ["melt and quench on the learned potential PET-MAD-S 1.6 (with VASP's single points, to correct its pressure), 6 runs (97 to 100 atoms): 2,337 to 6,167 s each on 16 vCPUs (AMD EPYC, Intel Xeon).", "r²SCAN+rVV10 relaxation in VASP, 6 runs (97 to 100 atoms): 454 to 2,360 s each on 16 vCPUs (AMD EPYC).", "r²SCAN response to a field in VASP, 4 runs (97 to 100 atoms): 1,816 to 3,754 s each on 16 vCPUs (AMD EPYC, Intel Xeon).", "r²SCAN+rVV10 force constants in VASP, 4 runs (97 to 100 atoms): 655 to 1,121 s each on 16 vCPUs (AMD EPYC, Intel Xeon).", "r²SCAN+rVV10 elastic constants in VASP, 6 runs (97 to 100 atoms): 1,091 to 1,992 s each on 16 vCPUs (AMD EPYC).", "HSE06 levels in VASP, 4 runs (97 to 100 atoms): 181 to 422 s each on 16 vCPUs (AMD EPYC, Intel Xeon).", "r²SCAN optical spectrum in VASP, 4 runs (97 to 100 atoms): 1,209 to 2,413 s each on 16 vCPUs (AMD EPYC)."]}